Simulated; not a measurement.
{"formula": "Sr2FeReO6", "space_group": "I4/m", "property": "surface energy and work function", "of": {"face": "(0 0 1)", "termination": "half a plane of Sr2O2, with FeReO4 at 1.96 Å beneath it as cut"}, "method": {"name": "r²SCAN on a slab", "program": "dft", "known_error": "In our r²SCAN tests on four faces of Fe and Ni, work functions were 0.25 to 1.0 eV too low, and Fe's mean surface energy matched measurement; other magnets' are untested."}, "notes": ["The slab was started in the crystal's magnetic order, and no other was tried at the face.", "The surface stress is rough: in our test on one face of a metal, it went from 0.8 to 1.9 N/m with the mesh and the thickness.", "The moments are sizes, for each element's outermost atoms, however deep those lie. Each is within a sphere whose radius is about 0.4 of its atom's shortest bond, so a change in that bond at the face changes the value by that alone.", "The cut leaves half of one plane on each side, and a face that ends in a whole plane can have very different values.", "The cut breaks 38.9 Sr–O (2.63 to 2.96 Å) and 6.5 Fe–O (2.02 Å) bonds per nm², for the two new faces together.", "The slab's atoms weren't shaken in DFT, so any distortion that orders the orbitals at the face may have been missed. In our tests with a U on six faces whose ions have a choice of orbitals, shaking lowered two surface energies, by 12 and 23%.", "The slab is bare and stoichiometric. A learned potential (PET-OMat) chose its cut and starting positions, from which r²SCAN relaxed it. A reconstruction may have been missed, and no other thickness was tried.", "The values leave out spin–orbit coupling.", "The remaining notes are on the crystal's structure and ground state.", "Without a U, r²SCAN can turn an insulating oxide or halide with moments into a metal.", "The magnetic orders were compared without spin–orbit coupling, which is strong on Re, and can change which is lowest.", "r²SCAN can give a metal moments that are too large, or that the real one lacks, and can choose the wrong order."], "caution": "Some of these results are doubtful; see the notes after them.", "structure": {"cell": {"a": 5.554, "c": 7.915}, "sites": [["Sr", "4d", 0, 0.5, 0.25], ["Fe", "2a", 0, 0, 0], ["Re", "2b", 0, 0, 0.5], ["O", "4e", 0, 0, 0.2554], ["O", "8h", 0.2255, 0.285, 0]], "relaxed_in": "r²SCAN", "starting_structure": "a calculated one from the Materials Project", "slab": {"atoms": 60, "thickness_A": 11.9, "surface_cell": {"a": 7.85, "b": 7.85, "gamma": 90.0}}}, "values": {"surface_energy_J_per_m2": 1.27, "work_function_eV": 2.21, "tensile_surface_stress_averaged_over_directions_N_per_m": 0.7, "outer_atoms_move_out_from_slab_middle_A": {"O": -0.01, "Sr": -0.4}, "moment_within_spheres_of_topmost_atoms_μB": {"Re": 0.51, "Fe": 3.44}, "their_moment_within_spheres_in_the_crystal_μB": {"Re": 0.68, "Fe": 3.73}}, "ground_state": {"method": "r²SCAN", "program": "dft", "energy_above_hull_meV_per_atom": 0, "magnetic_order": "ferrimagnetic"}, "notes_on_the_results": {"notes": ["In r²SCAN+U (U = 2.5 eV on Fe) the crystal is a metal. Here it's relaxed and cut without the U, which our slabs keep only for closed shells, or for magnets with a clear gap. The slab's d or f electrons may still have settled in other orbitals than the crystal's, which isn't checked directly.", "Another cut of this face gives 1.26 J/m², as the mean of its two sides."]}, "run_times": {"this_property": ["The learned potential PET-OMat, first guess at the structure, which DFT may not use (10 atoms): 12 s on 4 vCPUs (AMD EPYC).", "The learned potential PET-OMat, screening and relaxations of candidate slabs, 3 runs (at most 96 atoms): from 67 s (1 face) to 4.8 min (12 faces) on 16 vCPUs, summing to 7.5 min.", "r²SCAN relaxation in a fixed cell, 5 runs (spin-polarised, cell with vacuum): from 95 s (30 atoms, 49 k-points, 8 steps) to 3.4 min (60 atoms, 28 k-points, 7 steps) on 16 vCPUs (AMD EPYC), summing to 12 min.", "r²SCAN single point, 10 runs (spin-polarised): from 54 s (30 atoms, 100 k-points, cell with vacuum) to 3.5 min (60 atoms, 49 k-points, cell with vacuum) on 16 vCPUs (AMD EPYC), summing to 19 min.", "Together these used 10 vCPU-hours.", "These runs were for 5 cuts of its faces together."]}}